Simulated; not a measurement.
{"step": "HCN* → CN* + H*", "face": "Ru(10-11)", "about": "Part of a network of reactions for the thermal atomic layer deposition of Ru on itself. The slab was cut from the crystal at rev-vdW-DF2's lattice (a = 2.711, c = 4.276 Å), and is 6.5 Å thick, with its lowest 50% of atoms held. In rev-vdW-DF2 its surface energy is 10% above that of the lowest face that was tried, (0001). In rev-vdW-DF2's tests of this slab with Cl, CO and an adatom, a finer k-mesh than the energies' moved an energy of adsorption by up to 0.02 eV (1.0%), a wider cell (where the site was the same) by 0.008 eV (0.4%), and more held layers by 0.09 eV (4.8%), where the percentages are of those energies' mean size.", "method": "Plane-wave PAW DFT in our DFT code. rev-vdW-DF2 made the structures and vibrations, from starts that learned potentials proposed, and r²SCAN+rVV10, optB88-vdW and RPBE are single points on those structures. optB88-vdW is close kin to rev-vdW-DF2, so their agreement shows little, and RPBE has no dispersion, so it binds large fragments too weakly. A star marks what is adsorbed. Each fragment is alone in its cell on a clean face, where a film that grows is crowded and rough. Energies are electronic, with no zero-point energy unless they say so. The slab is Ru56, with its lowest 28 atoms held, in a cell of 0.93 nm² by 22.5 Å, with a dipole correction. Its k-mesh is 2×2 shifted for structures and 3×3 for energies, which are extrapolated from a Gaussian smearing of 0.2 eV. Each energy had a search for lower electronic states. rev-vdW-DF2's also tested for a magnet, and the other methods have spin only where it found one. Wavenumbers are with the slab held still, so by the reduced mass the stretch of a bond to one of its atoms is too low, by up to about half where that atom is much the lighter. Reactants and products are each at their lowest found, and apart, from runs that aren't among those timed here. Free molecules and solids were relaxed in rev-vdW-DF2 too, in cells and meshes of their own, and each method has one cutoff for them and the slab. Atoms count as bonded within 1.22 times the sum of their covalent radii plus 0.1 Å, and hollows of different stacking aren't told apart.", "search": "The learned potential PET-MAD began 18 scans and 40 guesses with the bonds half made, and refined the lowest, which it also tried at 24 other places. Another learned potential climbed from 32 copies of the lowest tops. DFT tried 2 of the lowest paths, and a lower one may exist. Moves between sites and conformers are taken to be faster than the step. One calculator jumped between all these structures, which is the likely cause of any warning on its trajectory's energy.", "known_errors": ["Against 15 barriers of small molecules on Ru, Rh, Ir and NiAl, derived from measurements (three are those of functionals that match molecular beams, one of them RPBE), the mean absolute error was 0.41 eV (46% of the mean size) in rev-vdW-DF2, 0.50 (55%) in r²SCAN+rVV10, 0.35 (39%) in optB88-vdW and 0.16 (18%) in RPBE. On average rev-vdW-DF2 put the 7 from the gas 0.56 eV (77%) too low, the 5 splittings on the surface 0.29 eV (31%) too low and the 3 recombinations 0.28 eV (22%) too high. In rev-vdW-DF2, 29 differences between them of over 0.2 eV (0.87 on average) were 58% off, and 86% had the right sign. So rev-vdW-DF2 missed our pass mark (0.2 eV and 25%, with differences under 50% off and 85% right in sign). RPBE met it. Trends between faces are barely tested. No measured case had a halogen, a precursor or a large ligand, or was on Mo or a silicide.", "A random 162 steps were searched again on PET-MAD alone, about three times as hard and from another seed. In rev-vdW-DF2 its top was over 0.1 eV lower (about 14% of a typical barrier) in 24, and that much higher in 11. Only 10 of the lower ones were converged saddles that lead to the products, and those were at most 0.5 eV lower.", "As a test of the program alone, VASP made r²SCAN+rVV10 single points on the same structures for 1099 steps of smaller fragments without spin. Its barriers differed from our DFT code's by a mean 0.004 eV (0.6% of their mean size), and by at most 0.03."], "outcome": "The top is a saddle that was converged on DFT's forces, with a negative curvature along its mode. DFT relaxations from its two sides gave the structures before and after it. Those could stop at 0.05 eV/Å, so either may be a shelf and no true minimum.", "top_above_the_reactants_eV": {"rev-vdW-DF2": 0.5, "r²SCAN+rVV10": 0.43, "optB88-vdW": 0.56, "RPBE": 0.5, "range": "0.13 eV, 26% of their mean size (0.13 eV without RPBE)"}, "top_above_the_free_molecule_eV": {"rev-vdW-DF2": -1.94, "r²SCAN+rVV10": -2.24, "optB88-vdW": -1.74, "RPBE": -1.09, "range": "1.15 eV, 66% of their mean size (0.50 eV without RPBE)", "signs": "agree"}, "reaction_energy_eV": {"rev-vdW-DF2": -0.34, "r²SCAN+rVV10": -0.49, "optB88-vdW": -0.28, "RPBE": -0.34, "range": "0.21 eV, 58% of their mean size (0.21 eV without RPBE)", "signs": "agree"}, "rates": {"about": "By transition-state theory, at kT/h over the highest in free energy of the top and the two sides, with no tunnelling, diffusion or count of equivalent paths. Where two fragments meet, a constant is per site, and is to be multiplied by both coverages. The adsorbate's atoms vibrate harmonically on a rigid slab, with imaginary modes and those under 50 cm⁻¹ raised to that, which understates the entropy of what is loosely bound.", "°C": [200, 300, 400], "forward": {"rev-vdW-DF2_zero_point_change_to_the_top_eV": -0.13, "rev-vdW-DF2_prefactor_over_the_top_at_300_°C_per_s": "9.1e+12", "log10_rate_constant_per_s": {"rev-vdW-DF2": [8.9, 9.7, 10.2], "r²SCAN+rVV10": [9.7, 10.3, 10.8], "optB88-vdW": [8.3, 9.2, 9.8], "RPBE": [8.9, 9.7, 10.2], "range": [1.4, 1.1, 1.0], "range_without_RPBE": [1.4, 1.1, 1.0]}}, "backward": {"rev-vdW-DF2_zero_point_change_to_the_top_eV": -0.01, "rev-vdW-DF2_prefactor_over_the_top_at_300_°C_per_s": "8.4e+12", "log10_rate_constant_per_s": {"rev-vdW-DF2": [4.1, 5.6, 6.8], "r²SCAN+rVV10": [3.3, 5.0, 6.2], "optB88-vdW": [4.1, 5.7, 6.8], "RPBE": [4.0, 5.6, 6.7], "range": [0.8, 0.7, 0.6], "range_without_RPBE": [0.8, 0.7, 0.6]}}, "from_the_gas": {"about": "Of an ideal gas that is trapped at every collision, and then either leaves or takes this step, on 15 sites a nm².", "collisions_per_site_and_s_at_10_Pa": [16000.0, 14000.0, 13000.0], "log10_chance_per_collision": {"rev-vdW-DF2": [0.0, 0.0, 0.0], "r²SCAN+rVV10": [0.0, 0.0, 0.0], "optB88-vdW": [0.0, 0.0, 0.0], "RPBE": [0.0, 0.0, 0.0], "range": [0.0, 0.0, 0.0], "range_without_RPBE": [0.0, 0.0, 0.0]}}}, "in_rev-vdW-DF2": {"apart": {"HCN*": "C to 2 Ru; N to 2 Ru", "CN*": "C to 4 Ru; N to 2 Ru", "H*": "H to 3 Ru"}, "along_the_path": {"before": {"eV_against_the_top_on_the_structures_mesh": -0.48, "parting_C1–H2_Å": 1.1, "bonded": "C to 2 Ru; N to 2 Ru"}, "top": {"eV_against_the_top_on_the_structures_mesh": 0.0, "parting_C1–H2_Å": 1.44, "bonded": "C to 4 Ru; H to 1 Ru; N to 2 Ru"}, "after": {"eV_against_the_top_on_the_structures_mesh": -0.82, "parting_C1–H2_Å": 2.9, "bonded": "C to 4 Ru; H to 3 Ru; N to 2 Ru"}}, "at_the_top": {"bonds_to_the_slab_Å": {"C1–Ru(s)": [2.03, 2.06, 2.44, 2.48], "H2–Ru(s)": [1.72], "N3–Ru(s)": [2.05, 2.09]}, "own_bonds_Å": {"C1–N3": 1.3}, "bader_charge_e": -0.84, "bader_charges_e": {"C1": 0.21, "H2": -0.01, "N3": -1.04}, "work_function_eV": {"clean": 5.2, "with_it": 5.27}, "d_band_centre_of_the_bonded_atoms_when_clean_eV": -1.38, "largest_move_of_a_slab_atom_Å": 0.12, "wavenumbers_cm-1": "725i 254 357 374 406 468 699 1299 1678", "structure_Å": "C1 0.00 0.00 1.01; H2 1.13 0.75 1.48; N3 -0.01 -1.24 1.41; Ru(s) 1.23 -1.72 -0.20; Ru(s) 1.23 1.06 -0.22; Ru(s) -1.50 -1.75 0.09; Ru(s) -1.46 1.09 0.06"}}, "notes": ["No barrier was sought between the gas and its adsorbed state."], "run_times": ["a search for a fragment's poses with the learned potential PET-MAD (59 atoms): 127 s on 16 vCPUs (Intel Xeon).", "a search for a step's saddles with the learned potential PET-MAD (59 atoms): 537 s on 16 vCPUs (AMD EPYC).", "rev-vdW-DF2 search for a saddle and its ends in our DFT code, with the learned potential PET-MAD choosing the steps (59 atoms): 605 s on 16 vCPUs (Intel Xeon).", "rev-vdW-DF2 relaxation of a slab in our DFT code (56 atoms): 27 s on 16 vCPUs (AMD EPYC).", "rev-vdW-DF2 single point on a slab in our DFT code, with a search for lower electronic states, 3 runs (56 to 59 atoms): 19 to 218 s each on 16 vCPUs (AMD EPYC).", "r²SCAN+rVV10 single point on a slab in our DFT code, with a search for lower electronic states, 2 runs (56 to 59 atoms): 114 to 134 s each on 16 vCPUs (AMD EPYC).", "optB88-vdW single point on a slab in our DFT code, with a search for lower electronic states, 2 runs (56 to 59 atoms): 45 to 97 s each on 16 vCPUs (AMD EPYC, Intel Xeon).", "RPBE single point on a slab in our DFT code, with a search for lower electronic states, 2 runs (56 to 59 atoms): 48 to 65 s each on 16 vCPUs (Intel Xeon).", "searches for saddles and their ends with a learned potential, and not DFT (59 atoms): 18 s on one shared H100.", "rev-vdW-DF2 force constants of an adsorbate by finite differences in our DFT code (59 atoms): 172 s on 16 vCPUs (AMD EPYC)."]}